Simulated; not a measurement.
{"formula": "CsCrPuS3", "space_group": "Cmcm", "property": "magnetic ground state among collinear orders", "method": {"name": "r²SCAN+rVV10", "program": "dft", "known_error": "On compounds of Ce, Yb and the actinides in our tests, it told rightly whether a magnet has a net moment or is an antiferromagnet in 29 of 41, and gave moments to 30 of 43 that have no magnetic order."}, "notes": ["The moments are spins alone, and a site's is that within a sphere whose radius is about 0.4 of its atom's shortest bond.", "A label such as S1 counts that element's sites, in the structure's order.", "The values with spin–orbit coupling rest on a further run, with no atom moved and the spins started along c. All the others leave it out. A small change in an actinide's spin doesn't show that the coupling matters little.", "The polarisation is averaged over about 0.1 eV.", "A partly filled 5f shell has several states in r²SCAN, and a calculation can end in one that is up to 0.1 eV per atom above the lowest, with another gap and another ranking of the magnetic orders.", "The moments on plutonium are the spins alone, without the orbital moment, which opposes the spin and is usually as large or larger. The real moments on plutonium, and their order, may be quite different, or they may vanish. With five 5f electrons plutonium's real moment is about 1 μB at most, and with six it is zero, so a larger spin here doesn't mean a larger real moment.", "Without a U, r²SCAN+rVV10 can turn an insulating sulfide or selenide with moments into a metal, as r²SCAN did GaV₄S₈ in our tests, though most such metals had no gap in HSE06 either.", "r²SCAN+rVV10 can give a metal moments that are too large, or that the real one lacks, and can choose the wrong order.", "r²SCAN puts the magnetic metals Cr, Fe and Co too low in energy beside many of their compounds, so this crystal's energy above the hull may be too high."], "caution": "Some of these results are doubtful; see the notes after them.", "values": {"magnetic_order": "ferromagnetic", "kind_of_order_is_decided_in_this_method": false, "net_moment_μB_per_formula_unit": 9.0, "magnetisation_T": 0.63, "site_moments_μB": {"Cr": 3.31, "Pu": 4.68, "S1": -0.09, "S2": -0.07}, "spin_polarisation_at_fermi_level_percent": 100, "whole_band_gap_of_the_insulating_spin_eV": 3.11, "with_spin_orbit": {"sizes_of_spin_moments_μB": {"Cr": 3.32, "Pu": 4.46}, "net_spin_moment_μB_per_formula_unit": 8.85}, "without_it_on_the_same_k_points": {"sizes_of_spin_moments_μB": {"Cr": 3.31, "Pu": 4.68}, "net_spin_moment_μB_per_formula_unit": 9.0}, "list_of_orders": [{"order": "spins opposed in none of the Cr–Pu pairs at 3.44 Å, none of the Pu–Pu pairs at 5.36 Å, none of the Cr–Cr pairs at 5.48 Å and all of the Cr–Pu pairs at 7.37 Å", "energy_meV_per_magnetic_atom": -0.1}, {"order": "parallel spins", "energy_meV_per_magnetic_atom": 0}, {"order": "spins opposed in half of the Cr–Pu pairs at 3.44 Å, none of the Pu–Pu pairs at 5.36 Å, all of the Cr–Cr pairs at 5.48 Å and none of the Cr–Pu pairs at 7.37 Å", "energy_meV_per_magnetic_atom": 29}, {"order": "spins opposed in half of the Cr–Pu pairs at 3.44 Å, all of the Pu–Pu pairs at 5.36 Å, all of the Cr–Cr pairs at 5.48 Å and half of the Cr–Pu pairs at 7.37 Å", "energy_meV_per_magnetic_atom": 35}, {"order": "Cr opposed to Pu (spins opposed in all of the Cr–Pu pairs at 3.44 Å, none of the Pu–Pu pairs at 5.36 Å, none of the Cr–Cr pairs at 5.48 Å and all of the Cr–Pu pairs at 7.37 Å)", "energy_meV_per_magnetic_atom": 144}]}, "structure": {"cell": {"a": 4.146, "b": 14.911, "c": 10.714}, "sites": [["Cs", "4c", 0, 0.2629, 0.25], ["Cr", "4c", 0, 0.5392, 0.25], ["Pu", "4a", 0, 0, 0], ["S", "4c", 0, 0.9561, 0.25], ["S", "8f", 0, 0.3838, 0.5571]], "relaxed_in": "r²SCAN+rVV10", "starting_structure": "a calculated one from the Alexandria database"}, "ground_state": {"method": "r²SCAN+rVV10", "program": "dft", "energy_above_hull_meV_per_atom": 41}, "notes_on_the_results": {"notes": ["By their coarse meshes of k-points, the list's energies can be several meV off.", "The magnetic order is undecided, since the lowest states are too close to rank with confidence. One of them has opposed spins and no net moment, and the values are for another. The pairs that S bridges at over 140° are Pu–S–Pu at 5.36 Å (153°).", "This is the lowest state found from 12 collinear starts. The list's distances and energies, per Cr or Pu atom, are from rougher runs with fewer k-points, on the structure relaxed from parallel spins. With the full k-points, and relaxed only where that promised a gain, the best other state lies within 0.1 meV per Cr or Pu atom of it. The list leaves out further states, from +29 up.", "It is a half-metal, with its gap in the minority spin. r²SCAN puts the filled 5f levels of plutonium too high and the empty ones too low, which can close a gap, and then makes its magnetic order and spin polarisation unreliable."]}}